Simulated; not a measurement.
{"formula": "Na2S5", "space_group": "Pnma", "property": "effective masses", "method": {"name": "r²SCAN without spin–orbit coupling or phonons, as the bare bands' conductivity masses, averaged over each edge's carriers at 300 K", "program": "The DFT code and BoltzTraP2 26.3.1", "known_error": "In our tests against HSE06 with spin–orbit coupling, r²SCAN's mean masses were 8% off for the electrons of 12 semiconductors and 13% off for the holes of nine, which were mostly too light."}, "notes": ["A carrier's mass is the harmonic mean over directions.", "The distance to the next band is the least at one k-point, among the states within 0.1 eV of the edge.", "Coordinates of k are in the reciprocal axes of the conventional cell.", "The remaining notes are on the crystal's structure and ground state.", "The gap in r²SCAN is typically 20 to 30% too narrow, by our tests."], "structure": {"cell": {"a": 7.689, "b": 14.558, "c": 5.806}, "sites": [["Na", "4a", 0, 0, 0], ["Na", "4c", 0.0542, 0.25, 0.2085], ["S", "4c", 0.3591, 0.25, 0.7252], ["S", "8d", 0.0424, 0.6342, 0.3877], ["S", "8d", 0.2031, 0.6027, 0.6617]], "relaxed_in": "r²SCAN", "starting_structure": "a measured one from the Crystallography Open Database"}, "values": {"electron_mass_mₑ": 1.8, "electron_masses_by_direction_mₑ": {"along b": 1.4, "along c": 1.6, "along a": 3.7}, "electron_density_of_states_mass_mₑ": 3.4, "effective_density_of_conduction_states_at_300_K_per_cm3": 1.6e+20, "conduction_bottom_at": "near k = (0, 0, 0.3)", "distance_to_the_next_conduction_band_eV": 0.0, "hole_mass_mₑ": 2.0, "hole_masses_by_direction_mₑ": {"along b": 1.3, "along a": 2.7, "along c": 2.8}, "hole_density_of_states_mass_mₑ": 3.3, "effective_density_of_valence_states_at_300_K_per_cm3": 1.5e+20, "valence_top_at": "near k = (0, 0, 0.3)", "distance_to_the_next_valence_band_eV": 0.04}, "ground_state": {"method": "r²SCAN", "program": "dft", "energy_above_hull_meV_per_atom": 0, "magnetic_order": "none"}, "run_times": {"this_property": ["r²SCAN single point with band energies, 6 runs (28 atoms, 18 k-points): from 7 s (bands at 24 k-points) to 52 s (bands at 320 k-points) on 16 vCPUs (AMD EPYC), summing to 3.3 min.", "r²SCAN single point with band energies (28 atoms, 18 k-points, bands at 2 k-points): 12 s on 4 vCPUs (AMD EPYC).", "BoltzTraP2, band interpolation and Boltzmann transport (28 atoms, 12 bands, 439 irreducible k-points): 9 s on 4 vCPUs (AMD EPYC).", "Together these used 54 vCPU-minutes."]}}